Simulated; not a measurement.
{"formula": "Li4TiO4", "space_group": "Cmcm", "property": "phonon spectrum", "method": {"name": "harmonic phonons by finite displacements in r²SCAN", "program": "The DFT code for the forces and phonopy 4.13 for the interpolation, with our own scripts for the force constants and sums", "known_error": "In our tests of r²SCAN on insulators without moments, the highest optical frequency at Γ, without any longitudinal shift, was typically 1.3% from the measured one (91 crystals) and the entropy at 298 K 1.2% (62), with nine in ten within about 6 and 4%, but one soft polar mode was 30% too low."}, "notes": ["The force constants are from frozen waves at 6 distinct wavevectors, on a superlattice that is at least 10 Å across.", "The LO–TO splitting is from Born charges and ε∞ found by perturbation theory with r²SCAN.", "The optical frequencies at Γ are without the shift of the longitudinal modes.", "The sums over the modes are given whether or not the crystal survives to each temperature, and leave out anharmonicity and thermal expansion.", "An instability between the calculated wavevectors could be missed, as could a weak one to a uniform strain.", "The Debye temperature is that of a Debye spectrum with the same mean frequency, and can lie far from the usual one, which rests on the sound waves.", "The dispersion's lines are in the reciprocal axes of the conventional cell, and run from Γ up to the wave that doubles the primitive cell. A point with * is interpolated, which is least sure for the lowest branches, and can make a real mode imaginary. At ζ = 0 the longitudinal modes have their shift for that direction.", "Wavevectors q are in the reciprocal axes of the conventional cell.", "The remaining notes are on the crystal's structure and ground state.", "In a wide-gap oxide of Ti, V, Nb, Ta, Mo or W, the gap in r²SCAN is typically 0 to 15% below the measured edge of absorption, by our tests."], "caution": "The crystal's structure or ground state is in some doubt; see the notes after the results.", "structure": {"cell": {"a": 7.884, "b": 7.357, "c": 6.12}, "sites": [["Li", "8e", 0.1593, 0, 0], ["Li", "8g", 0.1456, 0.2682, 0.25], ["Ti", "4c", 0, 0.6589, 0.25], ["O", "8f", 0, 0.2031, 0.5016], ["O", "8g", 0.1982, 0.5308, 0.25]], "relaxed_in": "r²SCAN", "starting_structure": "a calculated one from the Materials Project"}, "values": {"has_imaginary_modes": false, "highest_frequency_cm-1": 860, "optical_frequencies_at_gamma_cm-1": [110, 153, 198, 208, 210, 247, 254, 261, 283, 293, 295, 298, 303, 324, 336, 344, 356, 357, 374, 379, 383, 390, 392, 398, 415, 422, 431, 441, 460, 462, 465, 477, 478, 479, 503, 506, 522, 533, 533, 553, 556, 559, 569, 663, 677, 691, 721, 726, 729, 766, 766], "highest_longitudinal_frequency_at_gamma_cm-1": 860, "frequencies_at_zone_boundary_cm-1": {"q = (1/2, 1/2, 0)": [112, 120, 120, 136, 161, 184, 198, 218, 227, 233, 241, 275, 276, 288, 299, 303, 315, 319, 325, 346, 356, 363, 382, 382, 390, 391, 410, 421, 423, 431, 435, 436, 460, 470, 478, 490, 505, 514, 520, 527, 529, 543, 548, 554, 593, 615, 681, 697, 702, 704, 717, 759, 792, 836], "q = (0, 0, 1/2)": [114, 114, 121, 121, 190, 190, 190, 190, 259, 259, 263, 263, 296, 296, 317, 317, 317, 317, 336, 336, 350, 350, 379, 379, 396, 396, 433, 433, 440, 440, 449, 449, 454, 454, 473, 473, 498, 498, 517, 517, 548, 548, 552, 552, 571, 571, 673, 673, 711, 711, 755, 755, 817, 817], "q = (1, 0, 0)": [142, 144, 163, 169, 173, 181, 184, 202, 212, 230, 237, 265, 267, 268, 269, 285, 290, 318, 341, 351, 352, 361, 363, 387, 387, 388, 395, 398, 414, 439, 454, 455, 456, 472, 477, 493, 506, 510, 516, 518, 519, 533, 541, 564, 591, 628, 677, 707, 714, 717, 777, 777, 787, 812], "q = (1, 0, 1/2)": [144, 144, 154, 154, 193, 193, 206, 206, 242, 242, 254, 254, 286, 286, 307, 307, 325, 325, 334, 334, 336, 336, 376, 376, 386, 386, 397, 397, 410, 410, 417, 417, 461, 461, 499, 499, 503, 503, 524, 524, 533, 533, 536, 536, 589, 589, 713, 713, 748, 748, 762, 762, 795, 795], "q = (1/2, 1/2, 1/2)": [147, 147, 163, 163, 197, 197, 203, 203, 226, 226, 241, 241, 286, 286, 292, 292, 336, 336, 356, 356, 357, 357, 373, 373, 393, 393, 404, 404, 418, 418, 423, 423, 463, 463, 475, 475, 509, 509, 522, 522, 539, 539, 556, 556, 592, 592, 688, 688, 698, 698, 776, 776, 804, 804]}, "dispersion_cm-1": {"(ζ, 0, 0)": {"ζ = 0": [0, 0, 0, 110, 153, 198, 208, 210, 254, 258, 261, 283, 293, 295, 298, 303, 324, 336, 344, 357, 370, 374, 379, 383, 391, 392, 398, 418, 422, 431, 441, 460, 465, 477, 478, 479, 503, 506, 522, 533, 533, 553, 556, 559, 569, 576, 663, 677, 691, 721, 726, 765, 766, 860], "ζ = 1/2*": [89, 94, 156, 161, 179, 192, 199, 205, 217, 237, 239, 272, 275, 284, 293, 300, 313, 323, 332, 345, 355, 356, 371, 388, 396, 397, 400, 414, 415, 419, 437, 454, 463, 474, 475, 499, 500, 521, 522, 524, 538, 541, 550, 551, 589, 595, 669, 694, 714, 718, 733, 768, 778, 844], "ζ = 1": [142, 144, 163, 169, 173, 181, 184, 202, 212, 230, 237, 265, 267, 268, 269, 285, 290, 318, 341, 351, 352, 361, 363, 387, 387, 388, 395, 398, 414, 439, 454, 455, 456, 472, 477, 493, 506, 510, 516, 518, 519, 533, 541, 564, 591, 628, 677, 707, 714, 717, 777, 777, 787, 812]}, "(0, ζ, 0)": {"ζ = 0": [0, 0, 0, 110, 153, 198, 208, 210, 247, 254, 261, 283, 293, 295, 298, 303, 324, 338, 356, 357, 361, 374, 379, 383, 390, 392, 398, 415, 431, 441, 457, 462, 465, 477, 478, 479, 499, 503, 506, 522, 533, 533, 553, 556, 564, 616, 663, 677, 691, 721, 729, 758, 766, 839], "ζ = 1/2*": [78, 97, 144, 147, 148, 169, 186, 207, 217, 239, 257, 266, 269, 280, 289, 312, 320, 332, 344, 361, 361, 363, 367, 389, 398, 402, 405, 407, 421, 426, 428, 459, 461, 469, 477, 488, 503, 520, 522, 523, 524, 535, 547, 550, 575, 618, 679, 694, 706, 706, 750, 759, 784, 823], "ζ = 1": [142, 144, 163, 169, 173, 181, 184, 202, 212, 230, 237, 265, 267, 268, 269, 285, 290, 318, 341, 351, 352, 361, 363, 387, 387, 388, 395, 398, 414, 439, 454, 455, 456, 472, 477, 493, 506, 510, 516, 518, 519, 533, 541, 564, 591, 628, 677, 707, 714, 717, 777, 777, 787, 812]}, "(0, 0, ζ)": {"ζ = 0": [0, 0, 0, 110, 153, 198, 208, 210, 247, 254, 261, 283, 293, 295, 299, 303, 324, 336, 344, 356, 357, 374, 379, 383, 390, 392, 415, 422, 431, 435, 441, 460, 462, 477, 478, 479, 503, 506, 510, 522, 533, 539, 553, 556, 559, 569, 677, 691, 721, 726, 729, 765, 766, 841], "ζ = 1/4*": [58, 60, 107, 130, 176, 182, 183, 218, 250, 254, 261, 284, 294, 304, 304, 310, 313, 327, 327, 343, 360, 367, 372, 391, 399, 401, 418, 425, 430, 433, 448, 457, 457, 467, 475, 482, 485, 506, 518, 521, 538, 546, 555, 558, 558, 571, 674, 689, 697, 723, 745, 763, 785, 836], "ζ = 1/2": [114, 114, 121, 121, 190, 190, 190, 190, 259, 259, 263, 263, 296, 296, 317, 317, 317, 317, 336, 336, 350, 350, 379, 379, 396, 396, 433, 433, 440, 440, 449, 449, 454, 454, 473, 473, 498, 498, 517, 517, 548, 548, 552, 552, 571, 571, 673, 673, 711, 711, 755, 755, 817, 817]}}, "density_of_states": {"bin_width_cm-1": 50, "percent_of_modes": [0, 1, 4, 7, 7, 9, 9, 12, 10, 8, 12, 5, 1, 4, 5, 5, 2, 0]}, "mean_frequency_cm-1": 422, "mean_frequency_by_element_cm-1": {"Li": 433, "Ti": 377, "O": 422}, "debye_temperature_of_the_mean_frequency_K": 810, "widest_gap_cm-1": 35, "branch_groups": [{"branches": 46, "range_cm-1": [0, 628], "kinetic_energy_percent": {"Li": 51, "O": 40}}, {"branches": 8, "range_cm-1": [663, 860], "kinetic_energy_percent": {"O": 69, "Ti": 23}}], "zero_point_energy_meV_per_atom": 78.5, "vibrational_free_energy_meV_per_atom": {"50 K": 78, "100 K": 78, "200 K": 73, "298 K": 61, "600 K": -7, "1000 K": -153}, "vibrational_entropy_J_per_K_mol_atoms": {"50 K": 0.4, "100 K": 2.1, "200 K": 8.1, "298 K": 14.2, "600 K": 28.6, "1000 K": 40.6}, "isochoric_heat_capacity_J_per_K_mol_atoms": {"50 K": 1.0, "100 K": 4.8, "200 K": 12.9, "298 K": 17.6, "600 K": 22.6, "1000 K": 24.1}, "isochoric_specific_heat_at_298_K_J_per_g_K": 1.14, "mean_on_site_force_constant_N_per_m": {"Li": 83, "Ti": 579, "O": 209}, "rms_displacement_along_one_axis_at_298_K_Å": {"Li": 0.104, "Ti": 0.068, "O": 0.086}, "rms_displacement_along_one_axis_at_0_K_Å": {"Li": 0.08, "Ti": 0.039, "O": 0.058}, "rms_displacement_by_axis_at_298_K_Å": {"Li": {"a": 0.104, "b": 0.104, "c": 0.105}, "Ti": {"a": 0.066, "b": 0.071, "c": 0.066}, "O": {"a": 0.088, "b": 0.087, "c": 0.082}}}, "ground_state": {"method": "r²SCAN", "program": "dft", "energy_above_hull_meV_per_atom": 0, "magnetic_order": "none"}, "notes_on_the_results": {"notes": ["The zone's boundary is listed only where a wave doubles the cell. The softest mode there has 44% of its kinetic energy on O, 41% on Ti and 14% on Li, and moves the atoms mostly along c.", "The remaining notes are on the crystal's structure and ground state.", "Learned potentials relaxed some other structures of this formula and put them higher, and DFT didn't calculate them, so one may still be lower."]}, "run_times": {"this_property": ["r²SCAN single point, 19 runs (18 atoms, 64 k-points): 9 to 16 s each on 4 vCPUs (AMD EPYC), summing to 4.4 min.", "r²SCAN single point, 55 runs (36 atoms, 32 k-points): 8 to 13 s each on 16 vCPUs (AMD EPYC), summing to 9.1 min.", "r²SCAN DFPT permittivity and Born charges with their ground state (18 atoms, 54 k-points, further k-points of its own for the field's response): 9 s on 16 vCPUs (AMD EPYC).", "phonopy, phonon spectrum and thermal properties from given force constants (18 atoms): 5 s on 4 vCPUs (AMD EPYC).", "phonopy, phonon density of states from given force constants (18 atoms): 3 s on 4 vCPUs (AMD EPYC).", "phonopy, phonon dispersion from given force constants (18 atoms): 1 s on 4 vCPUs (AMD EPYC).", "Together these used 2.8 vCPU-hours."]}}